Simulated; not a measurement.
{"formula": "C4H7BF2N2O2", "space_group": "P2_1/c", "property": "electric field gradients and quadrupole couplings", "method": {"name": "r²SCAN+rVV10", "program": "dft", "known_error": "In our tests on 74 crystals, 83 quadrupole couplings of various elements lay typically 10% from the measured ones, and within 25% four times in five, though small ones can be far off."}, "notes": ["The gradients are for atoms at rest. Vzz is the tensor's principal value of largest size. A coupling is the size of eQVzz/h, for the isotope's tabulated quadrupole moment Q (Stone, IAEA, INDC(NDS)-0833, 2021). A site's number counts its element's sites in the structure's order.", "Our tests had no ²H, and no ¹⁴N in a molecule. Where water or a CH₃, NH₃ or NH₄ group turns, a measured coupling is an average, and can be far smaller.", "The remaining notes are on the crystal's structure and ground state.", "In a crystal of molecules, the gap in r²SCAN+rVV10 was typically 35 to 45% narrower than by G₀W₀ in our tests."], "caution": "Some of these results are doubtful; see the notes after them.", "values": {"sites": {"C1": {"Vzz_1e21_V_per_m2": -2.42, "asymmetry": 0.86}, "C2": {"Vzz_1e21_V_per_m2": 3.93, "asymmetry": 0.01}, "C3": {"Vzz_1e21_V_per_m2": -1.87, "asymmetry": 0.74}, "C4": {"Vzz_1e21_V_per_m2": 3.86, "asymmetry": 0.16}, "H1": {"Vzz_1e21_V_per_m2": 2.82, "asymmetry": 0.12, "isotope": "2H", "quadrupole_coupling_size_MHz": 0.195, "highest_NQR_line_MHz": 0.152}, "H2": {"Vzz_1e21_V_per_m2": 2.74, "asymmetry": 0.08, "isotope": "2H", "quadrupole_coupling_size_MHz": 0.189, "highest_NQR_line_MHz": 0.146}, "H3": {"Vzz_1e21_V_per_m2": 2.71, "asymmetry": 0.09, "isotope": "2H", "quadrupole_coupling_size_MHz": 0.188, "highest_NQR_line_MHz": 0.145}, "H4": {"Vzz_1e21_V_per_m2": 2.73, "asymmetry": 0.12, "isotope": "2H", "quadrupole_coupling_size_MHz": 0.189, "highest_NQR_line_MHz": 0.148}, "H5": {"Vzz_1e21_V_per_m2": 2.84, "asymmetry": 0.08, "isotope": "2H", "quadrupole_coupling_size_MHz": 0.197, "highest_NQR_line_MHz": 0.151}, "H6": {"Vzz_1e21_V_per_m2": 2.72, "asymmetry": 0.09, "isotope": "2H", "quadrupole_coupling_size_MHz": 0.188, "highest_NQR_line_MHz": 0.145}, "H7": {"Vzz_1e21_V_per_m2": 2.74, "asymmetry": 0.07, "isotope": "2H", "quadrupole_coupling_size_MHz": 0.189, "highest_NQR_line_MHz": 0.145}, "B": {"Vzz_1e21_V_per_m2": 0.42, "asymmetry": 0.36, "Vzz_axis": "towards a neighbouring O", "isotope": "11B", "quadrupole_coupling_size_MHz": 0.416, "highest_NQR_line_MHz": 0.213}, "O1": {"Vzz_1e21_V_per_m2": 13.5, "asymmetry": 0.17, "isotope": "17O", "quadrupole_coupling_size_MHz": 8.33, "highest_NQR_line_MHz": 2.48}, "O2": {"Vzz_1e21_V_per_m2": 20.5, "asymmetry": 0.25, "isotope": "17O", "quadrupole_coupling_size_MHz": 12.7, "highest_NQR_line_MHz": 3.76}, "N1": {"Vzz_1e21_V_per_m2": -5.72, "asymmetry": 0.13, "isotope": "14N", "quadrupole_coupling_size_MHz": 2.83, "highest_NQR_line_MHz": 2.21}, "N2": {"Vzz_1e21_V_per_m2": -12.8, "asymmetry": 0.23, "isotope": "14N", "quadrupole_coupling_size_MHz": 6.31, "highest_NQR_line_MHz": 5.1}, "F1": {"Vzz_1e21_V_per_m2": 14.7, "asymmetry": 0.06}, "F2": {"Vzz_1e21_V_per_m2": 14.3, "asymmetry": 0.02}}}, "structure": {"cell": {"a": 6.623, "b": 13.038, "c": 8.83, "beta": 122.33}, "sites": [["C", "4e", 0.0422, 0.1229, 0.41], ["C", "4e", 0.0852, 0.5856, 0.4008], ["C", "4e", 0.276, 0.0763, 0.4842], ["C", "4e", 0.3419, 0.6818, 0.3282], ["H", "4e", 0.0756, 0.0395, 0.157], ["H", "4e", 0.0794, 0.6461, 0.4834], ["H", "4e", 0.2402, 0.5368, 0.4831], ["H", "4e", 0.3441, 0.057, 0.4005], ["H", "4e", 0.3271, 0.7355, 0.2291], ["H", "4e", 0.3913, 0.7219, 0.4515], ["H", "4e", 0.4786, 0.6247, 0.3568], ["B", "4e", 0.1687, 0.158, 0.7153], ["O", "4e", 0.0188, 0.6542, 0.9805], ["O", "4e", 0.3377, 0.0723, 0.7631], ["N", "4e", 0.1136, 0.6311, 0.2628], ["N", "4e", 0.4115, 0.0498, 0.6502], ["F", "4e", 0.059, 0.1477, 0.8095], ["F", "4e", 0.2887, 0.2509, 0.7509]], "relaxed_in": "r²SCAN+rVV10", "starting_structure": "a measured one from the Crystallography Open Database"}, "ground_state": {"method": "r²SCAN+rVV10", "program": "dft", "energy_above_hull_meV_per_atom": 299, "magnetic_order": "none"}, "notes_on_the_results": {"notes": ["By Löwdin's projections, B's p orbital along the axis of Vzz holds 0.56 electrons, and the two across it 0.53 each on average. These counts move charge from anions to cations, so they compare only between sites with like neighbours, and to about 0.03 electron. In our tests an imbalance of under 0.2 electron followed the gradient poorly.", "Where the asymmetry is near 1, Vzz's sign and axis say little.", "The remaining notes are on the crystal's structure and ground state.", "Its volume ends 6% smaller than in the measured structure from which it began. The calculation leaves out thermal and zero-point expansion."]}, "run_times": {"this_property": ["r²SCAN+rVV10 single point with electric field gradients (72 atoms, 60 k-points): 37 s on 16 vCPUs (Intel Xeon).", "r²SCAN+rVV10 single point (72 atoms, 60 k-points): 50 s on 16 vCPUs (Intel Xeon).", "Together these used 23 vCPU-minutes."]}}